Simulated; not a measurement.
{"formula": "CaLa2Cu2Al7", "space_group": "R-3m", "property": "optical response and colour of a metal", "method": {"name": "r²SCAN", "program": "dft", "known_error": "In our tests on 21 metals, its reflectance near 633 nm missed the measured one by 4 percentage points in the median, but by 19 to 28 in copper, TiN and AuAl₂, and in an earlier test by 38 in VN."}, "notes": ["The spectrum is that of independent particles, without local fields or spin–orbit coupling. The free electrons' damping isn't calculated, but taken as 0.1 eV. The transitions between bands are smeared by 0.1 eV, and their lifetimes, which would smooth peaks and dips, are left out.", "A reflectance is a flat surface's at normal incidence, and the colour is that of its mirror reflection in daylight. They and ε are means over polarisations. The film is free-standing and has that mean ε, and the sunlight is AM1.5G. The sphere is far smaller than the wavelength, and a value for a range is a mean over photon energy.", "r²SCAN misplaces the f levels of La, so the transitions from or to them are unreliable.", "The lowest plasmon is taken as the first energy at which ε₁ rises through zero with an ε₂ under 2, or under 5 if that zero is sharp. The strongest peak of energy loss can lie far higher. Over 8 eV ε₁ often grazes zero, so the plasmon can be many eV wide, and another zero could have counted. Its energy hasn't been tested against measurement."], "structure": {"cell": {"a": 5.618, "c": 25.997}, "sites": [["Ca", "3a", 0, 0, 0], ["La", "6c", 0, 0, 0.1432], ["Cu", "6c", 0, 0, 0.3354], ["Al", "3b", 0, 0, 0.5], ["Al", "18h", 0.1642, 0.8358, 0.2579]], "relaxed_in": "r²SCAN", "starting_structure": "a calculated one from the Open Quantum Materials Database"}, "values": {"unscreened_plasma_energy_of_free_electrons_eV": 4.15, "least_unscreened_plasma_energy_over_polarisations_eV": 3.71, "polarisation_of_plasmon_and_onset": "across c", "lowest_plasmon_eV": 13.31, "interband_onset_eV": null, "reflectance_percent": {"450 nm": 62, "550 nm": 63, "633 nm": 64, "650 nm": 64}, "permittivity_at_633_nm": {"ε1": -5.7, "ε2": 30}, "interband_ε2": {"0.5 eV": 42, "0.75 eV": 40, "1 eV": 40, "1.25 eV": 35, "1.5 eV": 37, "2 eV": 29, "3 eV": 16, "5 eV": 7.0}, "plasmonic_quality_−ε1/ε2_at_633_nm": 0.19, "colour_CIELAB": {"L*": 84, "a*": 0, "b*": 0, "C*": 0}, "sunlight_absorbed_by_an_opaque_piece_percent": 36, "daylight_through_a_10_nm_film_percent": 16, "width_of_hyperbolic_range_eV": 0.0, "absorption_of_a_small_sphere_in_water_um2_per_um3": {"400 to 700 nm": 12, "700 to 1350 nm": 3.8}, "mean_interband_ε2_from_800_to_2500_nm": 38}, "ground_state": {"method": "r²SCAN", "program": "dft", "energy_above_hull_meV_per_atom": 32, "magnetic_order": "none"}, "notes_on_the_results": {"notes": ["The free electrons' plasma energy is 4.15 eV (4.4 across c and 3.7 along c). The plasmon is given for light polarised across c, where the crystal conducts best. That polarisation's ε₁ first rises through zero at 0.84 eV, but with an ε₂ of 46 that is too damped to count as a plasmon. The lowest zero that is sharp, or has little loss, is the plasmon at 13.31 eV.", "For light polarised across c, the ε₂ of the transitions between bands is already over 1 at 0.3 eV, the lowest energy that is looked at, so no onset is given. A clear window, in which it stays under 1 just above the plasmon, is looked for only where the plasmon lies under 5 eV.", "The absorption of a small sphere of it in water has no strong, clear peak between 0.5 and 5 eV, but rises to 74 μm² per μm³ by 5 eV. The sphere's plasmon needs ε₁ near −3.5 and a small ε₂.", "From 0.94 eV to 1.23 eV, ε₁ is negative for one polarisation and positive for another, and that is the widest of several such stretches. But to count as hyperbolic it has to be larger in size than ε₂ in both, and no such range is 0.05 eV wide. Within that stretch it comes nearest at 1.12 eV, where ε is −2.2 + 39i across c and 11 + 37i along c."]}, "run_times": {"this_property": ["r²SCAN single point with independent-particle optics (12 atoms, 256 k-points, 145 bands, k·p interpolation between the k-points): 92 s on 4 vCPUs (AMD EPYC)."]}}